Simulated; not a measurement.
{"formula": "La2CoCrO6", "space_group": "P2_1/c", "property": "magnetic ordering temperature, exchange couplings and magnons", "method": {"name": "r²SCAN+U (U = 2.3 eV on Co and 1 eV on Cr) fit to collinear orders' energies, with a classical Monte Carlo", "program": "The DFT code and UppASD 6.0.2", "known_error": "On oxides and fluorides with a U it was mostly too low, and came within a quarter of the measured ordering temperature for 7 of 9 in our first test but only 1 of 11 in a second, where it gave 0.1 to 2 times the measured one, and it was far too high for a ferromagnetic iodide."}, "notes": ["Those differ slightly, which adds to the error of any difference between the runs, and can by itself fail a check.", "The couplings are from the energies of collinear orders, with the relaxed crystal held. 17 runs were made, in cells of up to 40 atoms. The k-meshes have 18 to 36 points.", "The Curie–Weiss temperature is much rougher than an ordering temperature, and can have the wrong sign where couplings compete.", "With the same couplings, quantum spins S would have mean-field and Curie–Weiss temperatures (S + 1)/S times as large as these classical ones.", "With a U the couplings and magnons may still be too strong. Classical spins order too low, which can hide that in the temperature.", "The remaining notes are on the crystal's structure and ground state.", "In our tests on oxides, the gap in r²SCAN with a U missed measured ones by 0.5 eV on average, and was about as often too wide as too narrow.", "r²SCAN+U can choose the wrong magnetic order, or give one to a crystal that really has none."], "caution": "Some of these results are doubtful; see the notes after them.", "values": {"curie_temperature_K": null}, "structure": {"cell": {"a": 5.478, "b": 5.437, "c": 9.446, "beta": 125.35}, "sites": [["La", "4e", 0.2453, 0.0202, 0.7495], ["Co", "2a", 0, 0, 0], ["Cr", "2d", 0.5, 0, 0.5], ["O", "4e", 0.1886, 0.228, 0.4656], ["O", "4e", 0.2364, 0.7232, 0.4654], ["O", "4e", 0.3118, 0.0065, 0.2473]], "relaxed_in": "r²SCAN+U (U = 2.3 eV on Co and 1 eV on Cr)", "starting_structure": "a guess, made by putting other elements into another crystal's structure, and relaxing or resizing it with learned potentials"}, "ground_state": {"method": "r²SCAN+U", "program": "dft", "energy_above_hull_meV_per_atom": 0, "magnetic_order": "ferromagnetic"}, "notes_on_the_results": {"notes": ["The fit is too poor for any of the figures below to be given as a value. Such a misfit comes from couplings of more than two spins, from orbitals that are filled differently in different orders, or from longer couplings than could be fitted.", "They are fitted to E = −Σ J e·e over pairs of unit vectors, so a positive J favours parallel spins. There are 6 couplings, out to 7.7 Å, which take in those of longer bonds. Of the couplings, 2 are too small to tell from none, and taken as none. The fit has no separate term for one bond within that reach, at 7.72 Å, so its coupling is either missing or taken in by others. The fit misses the energies by 6.3 meV per spin, where those energies span 67 meV per spin. The spins are Cr 3.0 μB, by the orders' net moments.", "The chief couplings in meV, each with the first atom's number of such neighbours: Cr–Cr +5.2 (4 at 5.45 Å), +5.1 (4 at 5.45 Å), +10.9 (2 at 7.71 Å), +8.7 (2 at 7.71 Å).", "All of one atom's couplings add up to: Cr +80.2 meV.", "In the model this order is stable against every small turn, so no spiral, canting or other order lies lower.", "In a classical Monte Carlo (UppASD) it orders at 254 K, against 310 K in mean field. The Curie–Weiss temperature is +310 K for these classical spins.", "Magnons, by UppASD's linear spin-wave theory without anisotropy: their band is 80 meV wide, and the stiffness D of ħω = Dq² is 362 meV Å², the geometric mean of three principal values that run from 270 to 630. That is an exchange stiffness A of 3.8 pJ/m."]}, "run_times": {"this_property": ["r²SCAN+U single point, 15 runs (spin-polarised): from 19 s (40 atoms, 18 k-points) to 3.6 min (40 atoms, 3×3×3 k-mesh) on 16 vCPUs (AMD EPYC), summing to 15 min.", "r²SCAN+U single point (20 atoms, 36 k-points, spin-polarised): 16 s on 4 vCPUs (AMD EPYC).", "r²SCAN+U single point (40 atoms, 24 k-points, spin-polarised): 17 min on 16 vCPUs (AMD EPYC).", "UppASD, classical Heisenberg Monte Carlo temperature scan with the model's ground state and spin waves (2 spins and 12 couplings per cell, supercells of some thousands of spins): 22 s on 16 vCPUs (Intel Xeon).", "Together these used 8.8 vCPU-hours."]}}